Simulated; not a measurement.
{"formula": "V2Mo4Al3C3", "space_group": "C2/c", "property": "relaxed structure and formation energy", "method": {"name": "r²SCAN", "program": "dft", "known_error": "On alloys and other crystals with few anions or none in our tests, it missed measured formation enthalpies by 0.05 eV per atom and volumes by 1.5% on average. Its competing phases and elements may have used any of our builds. Put on one zero, their energies agreed within 0.13 meV per atom in nine of ten, but about one magnetic run in fifty ended in another state."}, "notes": ["A learned potential took the relaxation's first steps, and DFT finished it. No distortion of lower symmetry was looked for, except any that an order of spins or orbitals brings, so the crystal may be unstable against one.", "The hull is built from a list of measured and predicted phases of these elements, in the same method. Most of those were relaxed by a learned potential and then loosely by DFT, which in a few left the potential's cell as it was.", "In our tests the cohesive energies of 22 transition metals missed by 0.4 eV per atom on average, and a compound carries its elements' errors in proportion.", "The states at the Fermi level are averaged over about 0.1 eV.", "A label such as Mo1 counts that element's sites, in the structure's order.", "The formation energy is relative to bcc V, bcc Mo, fcc Al and graphite.", "Our list of phases has no other structure of this formula, so none was compared."], "structure": {"cell": {"a": 8.933, "b": 5.16, "c": 13.622, "beta": 102.59}, "sites": [["V", "8f", 0.0563, 0.0843, 0.9155], ["Mo", "8f", 0.1131, 0.4193, 0.0894], ["Mo", "8f", 0.219, 0.4156, 0.4106], ["Al", "4e", 0, 0.592, 0.25], ["Al", "8f", 0.1626, 0.0797, 0.2496], ["C", "4c", 0.25, 0.25, 0], ["C", "8f", 0.0799, 0.2396, 0.5]], "relaxed_in": "r²SCAN", "before_relaxation": {"source": "a calculated one from the Open Quantum Materials Database", "space_group": "C2/c", "cell": {"a": 8.988, "b": 5.193, "c": 13.631, "beta": 102.68}, "sites": [["V", "8f", 0.0561, 0.0841, 0.9152], ["Mo", "8f", 0.1131, 0.4192, 0.0892], ["Mo", "8f", 0.2191, 0.4159, 0.4108], ["Al", "4e", 0, 0.5931, 0.25], ["Al", "8f", 0.1626, 0.0808, 0.2495], ["C", "4c", 0.25, 0.25, 0], ["C", "8f", 0.08, 0.2401, 0.5]]}}, "values": {"formation_energy_eV_per_atom": -0.318, "energy_above_hull_meV_per_atom": 73, "cohesive_energy_eV_per_atom": 5.77, "band_gap_eV": 0.0, "states_at_fermi_level_per_eV_per_atom": 0.69, "unenhanced_sommerfeld_coefficient_mJ_per_K2_per_mol_of_atoms": 1.62, "density_g_per_cm3": 6.53, "volume_Å3_per_atom": 12.77, "magnetic_order": "none", "dimensions_of_bonding": 3, "is_polar": false, "nearest_neighbours_Å": {"V–C": 2.01, "Mo–C": 2.1, "Mo–Al": 2.75}, "neighbours": {"V": "3 C (2 at 2.01 and 1 at 2.05 Å), 3 Al (1 at 2.76 and 2 at 2.77 Å), 1 V at 2.84 Å and 8 Mo (2 at 2.89, 4 at 2.97 and 2 at 3.00 Å)", "Mo1 and Mo2": "3 C at 2.10 to 2.12 Å, 3 Al at 2.75 to 2.76 Å, 4 V at 2.89 to 3.00 Å and 5 Mo at 2.93 to 3.00 Å", "Al1 and Al2": "4 Mo at 2.75 to 2.76 Å, 2 V at 2.76 to 2.77 Å and 6 Al at 2.91 to 3.02 Å [anticuboctahedron]", "C1": "2 V at 2.05 Å and 4 Mo at 2.10 Å [CV₂Mo₄ octahedron]", "C2": "2 V at 2.01 Å and 4 Mo (2 at 2.10 and 2 at 2.12 Å) [CV₂Mo₄ octahedron, angles 87 to 94°]"}, "lowest_mixture_of_other_formulas": [{"formula": "V6C5", "space_group": "P3_112", "share_of_atoms": 0.306, "formation_energy_eV_per_atom": -0.662, "structure_is_from": "the Materials Project"}, {"formula": "Mo3Al8", "space_group": "C2/m", "share_of_atoms": 0.277, "formation_energy_eV_per_atom": -0.372, "structure_is_from": "the Materials Project"}, {"formula": "MoC", "space_group": "P-6m2", "share_of_atoms": 0.222, "formation_energy_eV_per_atom": -0.159, "structure_is_from": "the Materials Project"}, {"formula": "Mo3Al", "space_group": "Pm-3n", "share_of_atoms": 0.196, "formation_energy_eV_per_atom": -0.257, "structure_is_from": "the Materials Project"}], "energy_above_that_mixture_meV_per_atom": 73}, "notes_on_the_results": {"notes": ["Through its 3 C, V shares edges with 1 V and 2 Mo, and corners with 1 V (V–C–V 180°) and 8 Mo. Through its 3 C, each Mo shares edges with 1 V and 2 Mo, and corners with 4 V and 5 Mo (Mo–C–Mo 89 to 180°). That count leaves out Al.", "No lower state came from starting with parallel or opposed spins."]}, "run_times": {"relaxation_and_ground_state": ["The learned potential PET-OMat, first guess at the structure, which DFT may not use (24 atoms): 13 s on 4 vCPUs (AMD EPYC).", "r²SCAN single point, 11 runs: from 8 s (24 atoms, 120 k-points, light settings) to 38 s (24 atoms, 120 k-points, spin-polarised, light settings) on 16 vCPUs, summing to 4.1 min.", "r²SCAN relaxation, 2 runs (24 atoms): 20 s (147 k-points, 6 steps) and 27 s (300 k-points, 4 steps) on 16 vCPUs (AMD EPYC).", "r²SCAN single point with band energies (24 atoms, 192 k-points, bands at 203 k-points): 27 s on 16 vCPUs (AMD EPYC).", "Together these used 86 vCPU-minutes."]}}